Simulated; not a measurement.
{"formula": "Ga7AlAs8", "space_group": "F-43m", "property": "a dopant's or impurity's charge states, levels and formation energy", "of": {"defect": "Sr on Al's site"}, "series": ["Guests on Al's site in Ga7AlAs8 (F-43m)", "Sr on Al's site in different crystals"], "results": {"r²SCAN": {"method": {"name": "r²SCAN supercell at one k-point, searched from several starting structures in PBEsol, corrected for its size, and set against HSE06's band edges, with the energies of the states that are stable or nearly so from a larger supercell of 128 atoms at four k-points", "program": "VASP 6.6.1 for the supercells and the alignment of the band edges, and our DFT code for the host's permittivities, gap in HSE06 and competing phases, with our own scripts for the search, the relaxations and the size correction", "known_error": "As it's run here, 23 levels of single acceptors were 0.20 eV from measured ones on average, or 48% of their mean depth, and mostly too deep. It gave no value for 1 more, which may be the harder ones. The tests of the method as it's run here weren't blind: the calculation, and our rules for which values count, were refined after results on those cases had been seen, though nothing was fitted to them. With earlier builds and no larger supercell, a blind test missed our pass mark on 15 acceptors, whose depths were 0.20 eV from measured ones on average (75% of the mean depth), and mostly too large. Formation energies were checked only for 8 interstitial 3d metals in Si, and were 0.43 eV (16%) from measured ones on average, and mostly too low.", "formation_energies": "They are VASP's, all lowered by 0.01 eV, which is our DFT code's difference from it on single points at a charge of −1, each with its own elements. That is because VASP's PAW files here are lighter."}, "values": {"host_band_gap_in_HSE06_eV": 1.48, "stable_charges": [0, -1], "further_charges_may_be_stable": true, "transition_levels": [{"charges": "0/-1", "above_valence_band_eV": 0.51, "below_conduction_band_eV": 0.98}], "formation_energy_with_fermi_level_at_valence_band_top_eV": {"0": 3.18, "-1": 3.69}, "formation_energy_with_fermi_level_in_mid_gap_eV": 2.94, "growth_for_these_energies": {"favours_the_defect": "most", "chemical_potentials_from_elements_at_0_K_eV": {"Sr": -2.57, "Al": -1.14}, "in_equilibrium_with": ["solid AlAs from the Materials Project", "solid SrAs₃ from the Materials Project", "solid Sr₃Al₂As₄ from the Materials Project"]}, "unpaired_electrons": {"0": 1, "-1": 0}, "capture_of_a_carrier": {"check_of_the_relaxation_energy": {"method": "r²SCAN in VASP, on its own structures, corrected for each cell's size", "in_the_first_supercell_at_one_k_point_eV": 0.24, "in_128_atoms_with_four_k_points_eV": 0.21}, "charge_before": 0, "captures": "electron", "zero_phonon_line_eV": 0.98, "relaxation_energy_eV": 0.24, "mean_phonon_energy_meV": 18, "huang_rhys_factor": 13.4, "classical_barrier_to_nonradiative_capture_eV": 0.58, "emission_peak_if_radiative_eV": 0.74, "emission_width_at_300_K_eV": 0.27}}, "bader_charges": {"method": "Bader's partition of r²SCAN's density in our DFT code, on VASP's structures and spins, in units of e. They are usually much smaller than formal charges.", "by_the_cell's_charge": {"0": {"guest": 1.39, "atom_that_it_replaces": 2.1, "nearest_neighbours": [{"element": "As", "count": 4, "mean_charge": -0.89, "in_the_perfect_crystal": -1.11}]}, "−1": {"guest": 1.4, "atom_that_it_replaces": 2.1, "nearest_neighbours": [{"element": "Ga", "count": 1, "mean_charge": 0.68, "in_the_perfect_crystal": 0.77}, {"element": "As", "count": 4, "mean_charge": -0.93, "in_the_perfect_crystal": -1.11}]}}}, "second_code": {"method": "Our DFT code repeated the stable states in r²SCAN as single points on VASP's structures and spins, with its own PAW files and its own energies of the elements. It then searched each for a lower electronic state, with the spin free and the atoms held. The structures, the band edges, any change in a larger supercell and any hydrogen-like estimate are taken from the first calculation, so those aren't checked.", "levels_above_valence_band": {"(0/−1)": {"VASP_eV": 0.51, "dft_eV": 0.51, "difference_as_percent_of_the_gap": 0.3}}, "formation_energy_from_the_elements_in_mid_gap": {"VASP_eV": 1.53, "dft_eV": 1.52, "difference_as_percent": -0.4}, "search_by_charge": {"0": "It found no state more than 0.05 eV lower.", "−1": "It found no state more than 0.05 eV lower."}}}, "HSE06": {"method": {"name": "HSE06 supercell at one k-point, with the atoms relaxed from where r²SCAN left them after a search in PBEsol, and corrected for its size, with r²SCAN's changes of energy in a larger supercell of 128 atoms at four k-points", "program": "Our DFT code, after the semilocal runs in VASP 6.6.1, with our own scripts for the search, the relaxations and the size correction", "known_error": "As it's run here, 22 levels of single acceptors were 0.12 eV from measured ones on average, or 29% of their mean depth. It gave no value for 2 more, which may be the harder ones. The tests of the method as it's run here weren't blind: the calculation, and our rules for which values count, were refined after results on those cases had been seen, though nothing was fitted to them."}, "values": {"host_band_gap_eV": 1.48, "stable_charges": [0, -1], "further_charges_may_be_stable": true, "transition_levels": [{"charges": "0/-1", "above_valence_band_eV": 0.43, "below_conduction_band_eV": 1.06}], "capture_of_a_carrier": {"check_of_the_relaxation_energy": {"method": "r²SCAN in VASP, on its own structures, corrected for each cell's size", "in_the_first_supercell_at_one_k_point_eV": 0.24, "in_128_atoms_with_four_k_points_eV": 0.21}, "charge_before": 0, "captures": "electron", "zero_phonon_line_eV": 1.06, "relaxation_energy_eV": 0.23, "mean_phonon_energy_meV": 17, "huang_rhys_factor": 13.4, "classical_barrier_to_nonradiative_capture_eV": 0.73, "emission_peak_if_radiative_eV": 0.82, "emission_width_at_300_K_eV": 0.26}}, "second_code": {"method": "For a random sample, VASP repeated this study in HSE06 with its own PAW files, from the same structures of r²SCAN's, which it relaxed. It shares the host's gap, the step from the supercell's k-point to the valence-band top, the permittivity and r²SCAN's changes in a larger supercell. It tried only the spins that r²SCAN had, and made no search for a lower state.", "levels_above_valence_band": {"(0/−1)": {"dft_eV": 0.42, "VASP_eV": 0.43, "difference_as_percent_of_the_gap": 0.4}}, "formation_energy_from_the_elements_in_mid_gap": {"dft_eV": 1.72, "VASP_eV": 1.72, "difference_as_percent": 0.2}}}, "DD-RSH-CAM": {"method": {"name": "DD-RSH-CAM supercell at one k-point, with the atoms relaxed from where r²SCAN left them after a search in PBEsol, and corrected for its size, with r²SCAN's changes of energy in a larger supercell of 128 atoms at four k-points", "program": "Our DFT code, after the semilocal runs in VASP 6.6.1, with our own scripts for the search, the relaxations and the size correction", "known_error": "As it's run here, 20 levels of single acceptors were 0.53 eV from measured ones on average, or 122% of their mean depth, and mostly too deep. We count that as a miss. It gave no value for 4 more, which may be the harder ones. The tests of the method as it's run here weren't blind: the calculation, and our rules for which values count, were refined after results on those cases had been seen, though nothing was fitted to them."}, "values": {"host_band_gap_eV": 1.71, "stable_charges": [0, -1], "further_charges_may_be_stable": true, "transition_levels": [{"charges": "0/-1", "above_valence_band_eV": 0.49, "below_conduction_band_eV": 1.22}], "capture_of_a_carrier": {"check_of_the_relaxation_energy": {"method": "r²SCAN in VASP, on its own structures, corrected for each cell's size", "in_the_first_supercell_at_one_k_point_eV": 0.24, "in_128_atoms_with_four_k_points_eV": 0.21}, "charge_before": 0, "captures": "electron", "zero_phonon_line_eV": 1.22, "relaxation_energy_eV": 0.25, "mean_phonon_energy_meV": 17, "huang_rhys_factor": 14.3, "classical_barrier_to_nonradiative_capture_eV": 0.96, "emission_peak_if_radiative_eV": 0.97, "emission_width_at_300_K_eV": 0.27}}, "second_code": {"method": "For a random sample, VASP repeated this study in DD-RSH-CAM with its own PAW files, from the same structures of r²SCAN's, which it relaxed. It shares the host's gap, the step from the supercell's k-point to the valence-band top, the permittivity and r²SCAN's changes in a larger supercell. It tried only the spins that r²SCAN had, and made no search for a lower state."}}}, "agreement": "The functionals r²SCAN, HSE06 and DD-RSH-CAM agree that this defect can turn negative (an acceptor level), and that it is stable at a charge of 0 and −1. A level counts here however deep it is, and needn't dope the crystal. Further charges may be stable in each. The one level that can be compared is (0/−1): r²SCAN, HSE06 and DD-RSH-CAM put it 34%, 29% and 29% of the way up their gaps, and differ by 5% of the gap. These results aren't independent: the hybrids start from r²SCAN's structures and spins, or from each other's, and try no other charge, and r²SCAN takes HSE06's band edges.", "formation_energy_from_the_elements_in_mid_gap": {"about": "The guest comes from its element at 0 K, and any atom that it replaces returns to its own, so no compound limits their chemical potentials. The Fermi level is in the middle of HSE06's gap, and each method has its own lowest charge there. The elements have r²SCAN's structures and magnetic orders in each method, but for weak moments and moves worth under 0.05 eV, and any change that r²SCAN found in a larger supercell is added in each. Unless it's noted otherwise, the r²SCAN and rev-vdW-DF2 values are VASP's, shifted by our DFT code's difference from it on single points in r²SCAN. The HSE06 value comes from the same code and supercells as its levels, with no dispersion forces. The rev-vdW-DF2 value comes from single points in VASP on r²SCAN's structures and spins, at each charge within 0.5 eV of the lowest in r²SCAN. HSE06's and rev-vdW-DF2's formation energies haven't been checked against measurements.", "r²SCAN": {"program": "VASP, shifted towards our DFT code", "charge": -1, "energy_eV": 1.52}, "HSE06": {"program": "our DFT code", "charge": -1, "energy_eV": 1.72, "by_charge_with_fermi_level_at_valence_band_top_eV": {"0": 2.04, "−1": 2.46}}, "rev-vdW-DF2": {"program": "VASP, shifted towards our DFT code", "charge": -1, "energy_eV": 1.4}, "agreement": {"on_the_sign": "they agree", "spread_eV": 0.32, "spread_as_percent_of_the_mean_size": 21}}, "explaining_quantities": {"about": "These are for the first supercell, and the charges that came out stable, except those whose energy is only an estimate. Each functional relaxes from the last one's structure, and stops once it's predicted to gain under 8 meV more (16 in r²SCAN, after its first step), so distances may be a few hundredths of an Å off its own minimum, or still the last one's. One k-point can split bonds that should be equal, by as much as 6% for a soft centre in a narrow gap, and so a splitting of that size doesn't show a real distortion. A guest's move off its site may be false too. Orbitals are Kohn–Sham ones at the supercell's one k-point, which misses the band edges, and count from that functional's own valence-band top with no correction for the cell's charge, so they aren't transition levels. The nearest atoms needn't all be bonded.", "host_band_edges_on_r²SCAN's_structure_with_the_mean_potentials_aligned": {"r²SCAN": {"valence_band_top_eV": 0.0, "conduction_band_bottom_eV": 1.06}, "HSE06": {"valence_band_top_eV": -0.17, "conduction_band_bottom_eV": 1.31}}, "host_static_permittivity_in_r²SCAN_principal_values": [13.1, 13.1, 13.1], "r²SCAN": {"moments_and_shares": "within VASP's atomic spheres", "nearest_atoms_of_the_replaced_atom_Å": {"As": [2.45, 2.45, 2.45, 2.45]}, "by_charge": {"0": {"nearest_atoms_Å": {"As": [2.8, 2.81, 2.9, 2.99], "Ga": [3.45]}, "guest_off_its_site_Å": 0.84, "largest_move_of_a_host_atom_Å": 0.92, "the_cell's_moment_μB": 1, "moment_on_the_guest_μB": 0.04, "highest_filled_orbital": {"eV": 0.05, "percent_on_the_guest": 6}, "lowest_empty_orbital": {"eV": 0.47, "percent_on_the_guest": 8}}, "-1": {"nearest_atoms_Å": {"As": [2.85, 2.85, 2.89, 2.98], "Ga": [3.37]}, "guest_off_its_site_Å": 0.84, "largest_move_of_a_host_atom_Å": 1.19, "the_cell's_moment_μB": 0, "highest_filled_orbital": {"eV": 0.2, "percent_on_the_guest": 6}, "lowest_empty_orbital": {"eV": 1.55, "percent_on_the_guest": 1}}}}, "HSE06": {"moments_and_shares": "Hirshfeld's and Voronoi's, in our DFT code", "nearest_atoms_of_the_replaced_atom_Å": {"As": [2.45, 2.45, 2.45, 2.45]}, "by_charge": {"+1": {"is_settled": false, "nearest_atoms_Å": {"As": [2.82, 2.82, 3.01, 3.02], "Ga": [3.5, 3.5, 3.52, 3.52]}, "guest_off_its_site_Å": 1.04, "largest_move_of_a_host_atom_Å": 0.79, "the_cell's_moment_μB": 0, "highest_filled_orbital": {"eV": -0.19, "percent_on_the_guest": 2}, "lowest_empty_orbital": {"eV": 0.56, "percent_on_the_guest": 5}}, "0": {"nearest_atoms_Å": {"As": [2.79, 2.82, 2.89, 2.98], "Ga": [3.48]}, "guest_off_its_site_Å": 0.82, "largest_move_of_a_host_atom_Å": 0.93, "the_cell's_moment_μB": 1, "moment_on_the_guest_μB": 0.07, "highest_filled_orbital": {"eV": -0.01, "percent_on_the_guest": 4}, "lowest_empty_orbital": {"eV": 0.72, "percent_on_the_guest": 6}}, "-1": {"nearest_atoms_Å": {"As": [2.85, 2.86, 2.89, 2.96], "Ga": [3.39]}, "guest_off_its_site_Å": 0.82, "largest_move_of_a_host_atom_Å": 1.19, "the_cell's_moment_μB": 0, "highest_filled_orbital": {"eV": 0.14, "percent_on_the_guest": 5}, "lowest_empty_orbital": {"eV": 1.96, "percent_on_the_guest": 1}}}}, "DD-RSH-CAM": {"moments_and_shares": "Hirshfeld's and Voronoi's, in our DFT code", "nearest_atoms_of_the_replaced_atom_Å": {"As": [2.44, 2.44, 2.44, 2.44]}, "by_charge": {"+1": {"is_settled": false, "nearest_atoms_Å": {"As": [2.82, 2.82, 3.01, 3.01], "Ga": [3.49, 3.49, 3.51, 3.51]}, "guest_off_its_site_Å": 1.07, "largest_move_of_a_host_atom_Å": 0.81, "the_cell's_moment_μB": 0, "highest_filled_orbital": {"eV": -0.19, "percent_on_the_guest": 2}, "lowest_empty_orbital": {"eV": 0.69, "percent_on_the_guest": 5}}, "0": {"nearest_atoms_Å": {"As": [2.8, 2.83, 2.89, 2.97], "Ga": [3.47]}, "guest_off_its_site_Å": 0.84, "largest_move_of_a_host_atom_Å": 0.95, "the_cell's_moment_μB": 1, "moment_on_the_guest_μB": 0.07, "highest_filled_orbital": {"eV": 0.01, "percent_on_the_guest": 4}, "lowest_empty_orbital": {"eV": 0.82, "percent_on_the_guest": 6}}, "-1": {"nearest_atoms_Å": {"As": [2.85, 2.85, 2.89, 2.95], "Ga": [3.39]}, "guest_off_its_site_Å": 0.84, "largest_move_of_a_host_atom_Å": 1.21, "the_cell's_moment_μB": 0, "highest_filled_orbital": {"eV": 0.16, "percent_on_the_guest": 5}, "lowest_empty_orbital": {"eV": 2.07, "percent_on_the_guest": 1}}}}}, "structure": {"host": {"relaxed_in": "r²SCAN", "relaxed_by": "our DFT code", "cell": {"a": 11.34}, "sites": [["Ga", "4a", 0, 0, 0], ["Ga", "24g", 0.0002, 0.25, 0.25], ["Al", "4b", 0.5, 0.5, 0.5], ["As", "16e", 0.3751, 0.3751, 0.3751], ["As", "16e", 0.875, 0.875, 0.875]], "starting_structure": "an ordered model of a disordered alloy, made by putting other elements into a structure from the Materials Project or the Crystallography Open Database and relaxing it with the learned potential PET-OMat"}, "defect_in_r²SCAN": {"supercell_vectors_Å": [[0.0, 11.34, 0.0], [-11.34, 0.0, 0.0], [0.0, 0.0, 11.34]], "the_16_nearest_atoms_from_the_guest_by_charge_Å": {"0": [["As", 2.05, -0.78, 1.74], ["As", -1.68, -1.08, -1.98], ["As", -1.12, 2.25, 1.44], ["As", 1.63, 2.12, -1.33], ["Ga", -2.69, -2.16, 0.0], ["Ga", 0.37, -2.07, 2.93], ["Ga", 0.31, -2.13, -2.96], ["Ga", 3.23, -2.06, 0.07], ["As", -1.09, -3.42, 1.42], ["Ga", -2.52, 0.88, 2.85], ["Ga", -2.63, 0.94, -2.91], ["As", 1.71, -3.41, -1.37], ["As", -3.94, -0.61, 1.43], ["Ga", 3.11, 0.86, -2.78], ["As", -1.11, -0.61, 4.25], ["Ga", -2.52, 3.66, 0.07]], "-1": [["As", -0.87, 2.13, 1.67], ["As", 2.14, -0.88, 1.67], ["As", -1.51, -1.51, -1.94], ["As", 1.93, 1.92, -1.2], ["Ga", -2.38, -2.38, 0.17], ["Ga", -2.32, 0.63, -2.73], ["Ga", 0.64, -2.33, -2.73], ["Ga", -2.24, 0.68, 3.04], ["Ga", 0.69, -2.25, 3.04], ["As", -3.63, -0.81, 1.6], ["As", -0.8, -3.64, 1.6], ["Ga", -2.25, 3.48, 0.24], ["Ga", 3.48, -2.26, 0.24], ["Ga", 0.65, 3.39, -2.63], ["Ga", 3.4, 0.64, -2.63], ["As", -3.65, 2.03, -1.2]]}}}, "notes": {"on all the methods": ["Charges from +1 to −1 were calculated, in a supercell of 64 atoms whose images lie 11.3 Å apart. There, at one mean-value k-point, away from Γ, VASP relaxed 50 defect structures with PBEsol, and then, with r²SCAN, the best at each charge that the defect held. A relaxation stops, often at its first step in the second functional, once it is predicted to gain under 4 meV more in the first or 8 meV in the second (16 after its first step), and that gain is counted. One that runs out of steps may have up to 50 meV left. The size correction (after Kumagai and Oba) uses a static permittivity of 13.1. Of the structures in PBEsol, 36 began from random distortions, at charges of +1, 0 and −1, and two of these came to no usable end. Where PBEsol left other forms near the best there, the lowest few were relaxed in r²SCAN too. Last, three in PBEsol began from the best structure of a nearby charge. That stage, with its finds carried to nearby charges, lowered the first supercell's own state by 0.09 eV at −1. Since the first supercell's size can decide between close structures, four more of them, at charges of 0 and −1, were relaxed in r²SCAN in a larger one too. No clearly lower state came of that.", "Only the nearest neighbours are listed, so longer bonds may be left out.", "Every value leaves out spin–orbit coupling, which in r²SCAN narrows the host's gap by 0.10 eV (10%).", "The host was relaxed with its symmetry kept. On a coarser k-mesh that both codes took, VASP's gap with the supercell's PAW files differs from our DFT code's in HSE06 by −0.015 eV (−1.0%), and in DD-RSH-CAM by −0.066 eV (−3.8%). The conduction-band bottom is set by our DFT code's gap, so depths below it from VASP's cells would change by as much against VASP's own.", "DD-RSH-CAM's share of exact exchange comes from the electronic permittivity in r²SCAN, and wasn't made self-consistent. Fitted to the screening in the random-phase approximation on r²SCAN's bands, its inverse range is 1.20 Å⁻¹.", "The search can still miss a lower structure. In 91 settled defects of a random sample, twelve further random starting structures at each charge that they held lowered the least energy at some Fermi level by over 0.1 eV in 11, in r²SCAN's first supercell. The median of those falls was 0.4 eV (17% of the gap), and the largest 1.9 eV. Counting unstable charges too, 27 of 424 states fell by over 0.1 eV. This record's values include no such further random structures.", "At a charge of −1, the stage with random starts replaced the search's earlier state, for a gain of under 0.5 eV. That earlier state may not have gone on to any larger supercell or hybrid, where it could be the lower. ", "To scale any error here, 0.1 eV is 6.7% of this crystal's gap in HSE06. The tests and other runs of ours that the methods' notes cite mostly used earlier builds of the programs."], "on r²SCAN": ["Aligned by the mean electrostatic potential, HSE06's valence-band top lies 0.17 eV below r²SCAN's, and its conduction-band bottom 0.25 eV above r²SCAN's, whose gap is 1.06 eV with the supercell's settings. Unless it is said below, a deep level stays put while those edges move, so its depth changes by that edge's shift.", "With r²SCAN, VASP also relaxed the states that are stable or nearly so in a larger supercell, of 128 atoms whose images lie 16.0 Å apart, and corrected them likewise. That changed their energies by +0.24 eV at +1, +0.14 eV at 0 and +0.08 eV at −1. In that cell they and the perfect crystal were last relaxed with four k-points in place of one, which by itself changed their energies by up to 0.01 eV, except that a state with a trapped or a widely spread carrier kept one, and takes that change from a state without it. The results include those changes, while the structures and the relaxation that follows a capture are the first cell's. Any other charge takes the change of the nearest one that was repeated. Counting from the valence-band top, the first cell alone gave (0/−1) at 0.56 eV.", "No positive state was found to be stable in the gap (though the crossing (+1/0) lies only 0.16 eV inside the valence band).", "At a charge of −1, it has 4 As at 2.85 to 2.98 Å and 1 Ga at 3.37 Å, where Al had 4 As at 2.45 Å, and lies 0.8 Å off the site, and one As atom has moved 1.2 Å away from the defect's site. At a charge of 0, with one unpaired electron and 53% of the atoms' spin on two As, it has 4 As at 2.80 to 2.99 Å, where Al had 4 As at 2.45 Å, and lies 0.8 Å off the site, and one As atom has moved 0.9 Å away from the defect's site.", "These energies put the crystal 2 meV per atom above its competing phases of other formulas, which is within the functional's error, so it is taken as level with them, which narrows the chemical potentials' range or fixes them.", "At a charge of 0 the defect can capture an electron from the conduction-band bottom, which frees 0.98 eV. The atoms then move, by 5.9 amu^½ Å in mass-weighted distance, and give 0.24 eV to phonons, so the emission peaks at 0.74 eV. Of that relaxation, 0.02 eV is the correction for the cell's size, mostly for the ions' polarisation beyond it. The motion and its forces are only those within the cell. By the forces that set off that motion, the phonons' mean energy is 18 meV, and so the Huang–Rhys factor is 13. That makes the band 0.15 eV wide at half its height in the cold, and 0.27 eV at 300 K. The two states' parabolas cross 0.58 eV up, which is the classical barrier to capture without light. Any error in HSE06's gap passes into these energies. Stiff modes rule the phonons' mean energy, so the Huang–Rhys factor is a lower bound. In our tests of an earlier version of this method in GaN, emission peaks were 0.15 to 0.9 eV too low, or 4 to 26% of its gap.", "These numbers aren't settled, and are only for information. With the Fermi level at the valence-band top, the formation energy came out at 3.34 eV at a charge of +1.", "The supercell's shape and volume were held, and the strain around this Sr reaches its images, so the formation energies may be too high or too low.", "The chemical potentials rest on energies at 0 K in r²SCAN, by our DFT code, of the elements, the host and any competing phases, each relaxed within its symmetry and searched for lower magnetic states in small cells. Those phases were picked from lists of known and predicted crystals by earlier calculations and learned potentials' estimates, so one may have been missed. Unmeasured cells that seem to be only the host with a little of the guest weren't counted."], "on HSE06": ["Our DFT code then relaxed the perfect cell and three of the defect's structures in HSE06, on the same lattice. The perfect cell's atoms hardly moved. The valence-band top and the gap of 1.48 eV are HSE06's by our DFT code for the crystal's own cell, whose atoms were relaxed likewise, but on a k-mesh and with its symmetry kept. That hardly changed the gap.", "A carrier is widely spread in the hybrid. In so small a cell such a hole's exchange with itself and the size correction tend to make its level too deep, and it may really be shallow. The levels beside a charge of +1 aren't settled.", "A charge of +1 isn't counted, since its last carriers are probably the band's own, which only so small a cell holds near the defect.", "At each structure's end our DFT code searched for a lower electronic state, with the net spin free. The atoms were held in that search, so it can miss a state that is lower only once they have moved. For the states that count it found none more than 0.03 eV lower.", "With r²SCAN, VASP also relaxed the states that are stable or nearly so in a larger supercell, of 128 atoms whose images lie 16.0 Å apart, and corrected them likewise. That changed their energies by +0.24 eV at +1, +0.14 eV at 0 and +0.08 eV at −1. In that cell they and the perfect crystal were last relaxed with four k-points in place of one, which by itself changed their energies by up to 0.01 eV, except that a state with a trapped or a widely spread carrier kept one, and takes that change from a state without it. HSE06 wasn't run in that cell, and its energies at those charges are given the same changes. Any other charge takes the change of the nearest one that was repeated.", "As the Fermi level rises through the gap, the defect's charge seems to go from +1 to 0, then −1. (+1/0) isn't settled, and came out 0.09 eV above the valence-band top and 1.39 eV below the conduction-band bottom. (0/−1) lies 0.43 eV above the valence-band top and 1.06 eV below the conduction-band bottom.", "Counting from the valence-band top, the study from r²SCAN's energies, in the same gap, has (0/−1) at 0.50 eV.", "At a charge of −1, it has 4 As at 2.85 to 2.96 Å and 1 Ga at 3.39 Å, where Al had 4 As at 2.45 Å, and lies 0.8 Å off the site, and one As atom has moved 1.2 Å away from the defect's site. At a charge of 0, with one unpaired electron and 38% of the atoms' spin on one As, it has 4 As at 2.79 to 2.98 Å, where Al had 4 As at 2.45 Å, and lies 0.8 Å off the site, and one As atom has moved 0.9 Å away from the defect's site. At a charge of +1, it has 4 As at 2.82 to 3.02 Å, where Al had 4 As at 2.45 Å, and lies 1.0 Å off the site, and 2 As atoms have moved 0.8 Å away from the defect's site.", "The defect's own relaxation in HSE06 gained 0.02 eV at +1, 0.01 eV at 0 and 0.01 eV at −1. At a charge of +1 a carrier has a wide orbital, which in so small a cell gains up to 0.09 eV too much by exchange with itself, so it may be bound that much less.", "At a charge of 0 the defect can capture an electron from the conduction-band bottom, which frees 1.06 eV. The atoms then move, by 5.9 amu^½ Å in mass-weighted distance, and give 0.23 eV to phonons, so the emission peaks at 0.82 eV. Of that relaxation, 0.02 eV is the correction for the cell's size, mostly for the ions' polarisation beyond it. The motion and its forces are only those within the cell. By the forces that set off that motion, the phonons' mean energy is 17 meV, and so the Huang–Rhys factor is 13. That makes the band 0.15 eV wide at half its height in the cold, and 0.26 eV at 300 K. The two states' parabolas cross 0.73 eV up, which is the classical barrier to capture without light. Any error in HSE06's gap passes into these energies. Stiff modes rule the phonons' mean energy, so the Huang–Rhys factor is a lower bound. This hybrid's light, as it's calculated here, wasn't checked against measurement.", "The search can miss holes that are trapped on separate anions, and the hybrid was given a further start for them only where its notes say so, on one choice of atoms. So a state with several holes may lie lower than any here, by some tenths of an eV or more, which would move or add levels on the valence band's side.", "This Sr has no valence electron left to give once the defect's charge is −1, so at +1 the further holes are on the host's atoms."], "on DD-RSH-CAM": ["Our DFT code then relaxed the perfect cell and three of the defect's structures in DD-RSH-CAM, on the same lattice. The perfect cell's atoms moved by up to 0.01 Å, which gained 0.00 eV, and the defect's structures were given the same moves beforehand. The valence-band top and the gap of 1.71 eV are DD-RSH-CAM's by our DFT code for the crystal's own cell, whose atoms were relaxed likewise, but on a k-mesh and with its symmetry kept. That hardly changed the gap. DD-RSH-CAM's share of exact exchange falls from 100% at short range to 9% at long range, which is the inverse of the crystal's electronic permittivity, and is half way between at 0.4 Å.", "A carrier is widely spread in the hybrid. In so small a cell such a hole's exchange with itself and the size correction tend to make its level too deep, and it may really be shallow. The levels beside a charge of +1 aren't settled.", "A charge of +1 isn't counted, since its last carriers are probably the band's own, which only so small a cell holds near the defect.", "At each structure's end our DFT code searched for a lower electronic state, with the net spin free. The atoms were held in that search, so it can miss a state that is lower only once they have moved. For the states that count it found none more than 0.03 eV lower.", "With r²SCAN, VASP also relaxed the states that are stable or nearly so in a larger supercell, of 128 atoms whose images lie 16.0 Å apart, and corrected them likewise. That changed their energies by +0.24 eV at +1, +0.14 eV at 0 and +0.08 eV at −1. In that cell they and the perfect crystal were last relaxed with four k-points in place of one, which by itself changed their energies by up to 0.01 eV, except that a state with a trapped or a widely spread carrier kept one, and takes that change from a state without it. DD-RSH-CAM wasn't run in that cell, and its energies at those charges are given the same changes. Any other charge takes the change of the nearest one that was repeated.", "As the Fermi level rises through the gap, the defect's charge seems to go from +1 to 0, then −1. (+1/0) isn't settled, and came out 0.19 eV above the valence-band top and 1.51 eV below the conduction-band bottom. (0/−1) lies 0.49 eV above the valence-band top and 1.22 eV below the conduction-band bottom.", "Counting from the valence-band top, the study from r²SCAN's energies, in HSE06's gap of 1.5 eV, has (0/−1) at 0.50 eV. That puts (0/−1) 0.98 eV below HSE06's conduction-band bottom.", "At a charge of −1, it has 4 As at 2.85 to 2.95 Å and 1 Ga at 3.39 Å, where Al had 4 As at 2.44 Å, and lies 0.8 Å off the site, and one As atom has moved 1.2 Å away from the defect's site. At a charge of 0, with one unpaired electron and 51% of the atoms' spin on two As, it has 4 As at 2.80 to 2.97 Å, where Al had 4 As at 2.44 Å, and lies 0.8 Å off the site, and one As atom has moved 0.9 Å away from the defect's site. At a charge of +1, it has 4 As at 2.82 to 3.01 Å, where Al had 4 As at 2.44 Å, and lies 1.1 Å off the site, and 2 As atoms have moved 0.8 Å away from the defect's site.", "The defect's own relaxation in DD-RSH-CAM gained 0.03 eV at +1, 0.01 eV at 0 and 0.01 eV at −1. At a charge of +1 a carrier has a wide orbital, which in so small a cell gains up to 0.15 eV too much by exchange with itself, so it may be bound that much less.", "At a charge of 0 the defect can capture an electron from the conduction-band bottom, which frees 1.22 eV. The atoms then move, by 6.1 amu^½ Å in mass-weighted distance, and give 0.25 eV to phonons, so the emission peaks at 0.97 eV. Of that relaxation, 0.02 eV is the correction for the cell's size, mostly for the ions' polarisation beyond it. The motion and its forces are only those within the cell. By the forces that set off that motion, the phonons' mean energy is 17 meV, and so the Huang–Rhys factor is 14. That makes the band 0.15 eV wide at half its height in the cold, and 0.27 eV at 300 K. The two states' parabolas cross 0.96 eV up, which is the classical barrier to capture without light. Any error in DD-RSH-CAM's gap passes into these energies. Stiff modes rule the phonons' mean energy, so the Huang–Rhys factor is a lower bound. This hybrid's light, as it's calculated here, wasn't checked against measurement.", "The search can miss holes that are trapped on separate anions, and the hybrid was given a further start for them only where its notes say so, on one choice of atoms. So a state with several holes may lie lower than any here, by some tenths of an eV or more, which would move or add levels on the valence band's side.", "This Sr has no valence electron left to give once the defect's charge is −1, so at +1 the further holes are on the host's atoms."]}, "run_times": ["HSE06 single point, with a search for lower states, in our DFT code, 2 runs (64 atoms): 90 to 180 s each on 8 vCPUs (AMD EPYC, Intel Xeon).", "HSE06 relaxation, with a search for lower states, in our DFT code, 4 runs (64 atoms): 117 to 1,369 s each on 8 vCPUs (AMD EPYC, Intel Xeon).", "HSE06 band edges of the host in our DFT code, 2 runs (16 atoms): 17 to 40 s each on 16 vCPUs (AMD EPYC, Intel Xeon).", "HSE06 relaxation of the host's own cell in our DFT code (16 atoms): 37 s on 16 vCPUs (Intel Xeon).", "DD-RSH-CAM single point, with a search for lower states, in our DFT code, 2 runs (64 atoms): 259 to 362 s each on 8 vCPUs (AMD EPYC, Intel Xeon).", "DD-RSH-CAM relaxation, with a search for lower states, in our DFT code, 4 runs (64 atoms): 169 to 788 s each on 8 vCPUs (AMD EPYC, Intel Xeon).", "DD-RSH-CAM band edges of the host in our DFT code (16 atoms): 20 s on 16 vCPUs (AMD EPYC).", "DD-RSH-CAM relaxation of the host's own cell in our DFT code (16 atoms): 61 s on 8 vCPUs (AMD EPYC).", "DD-RSH-CAM band edges of the host in our DFT code (16 atoms): 48 s on 8 vCPUs (AMD EPYC).", "HSE06 single point of a reference in our DFT code, 2 runs (1 atoms): 11 to 14 s each on 8 vCPUs (AMD EPYC, Intel Xeon).", "r²SCAN single point, with a search for lower states, in our DFT code, 3 runs (64 atoms): 52 to 97 s each on 8 vCPUs (AMD EPYC, Intel Xeon).", "r²SCAN single point of a reference in our DFT code, 2 runs (1 atoms): 2 s each on 8 vCPUs (AMD EPYC)."]}